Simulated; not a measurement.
{"formula": "Ca2FeAlO5", "space_group": "Pnma", "property": "band gap", "method": {"name": "HSE06, without phonons or spin–orbit coupling", "program": "dft", "known_error": "In our tests on 44 magnetic insulators of 3d metals, HSE06 missed the measured gap, mostly an edge of absorption, by 0.7 eV on average, and was usually too wide."}, "notes": ["Excitations within a partly filled d shell can absorb light far below this gap.", "Coordinates of k are in the reciprocal axes of the conventional cell.", "The remaining notes are on the crystal's structure and ground state.", "r²SCAN+U can choose the wrong magnetic order, or give one to a crystal that really has none."], "caution": "The crystal's structure or ground state is in some doubt; see the notes after the results.", "structure": {"cell": {"a": 5.231, "b": 14.987, "c": 5.344}, "sites": [["Ca", "8d", 0.0065, 0.1047, 0.4811], ["Fe", "4c", 0.057, 0.25, 0.937], ["Al", "4a", 0, 0, 0], ["O", "4c", 0.42, 0.25, 0.8937], ["O", "8d", 0.0109, 0.6347, 0.9512], ["O", "8d", 0.2496, 0.5089, 0.2505]], "relaxed_in": "r²SCAN+U (U = 2.5 eV on Fe)", "starting_structure": "a calculated one from the Materials Project"}, "values": {"band_gap_eV": 3.62, "gap_type": "indirect", "valence_top_at": "Γ", "conduction_bottom_at": "zone-boundary point k = (0.5, 0, 0.5)", "least_direct_gap_eV": 3.72, "least_direct_gap_at": "Γ", "sizes_of_the_largest_moments_within_atomic_spheres_μB": {"Fe": 3.75, "O": 0.18}}, "ground_state": {"method": "r²SCAN+U", "program": "dft", "energy_above_hull_meV_per_atom": 12, "band_gap_eV": 2.51, "magnetic_order": "antiferromagnetic"}, "notes_on_the_results": {"notes": ["The remaining notes are on the crystal's structure and ground state.", "The crystal lies 12 meV per atom above another structure of this formula, one from the Materials Project in space group Ima2."]}, "run_times": {"this_property": ["HSE06 single point with band energies (36 atoms, 18 k-points, bands at 7 k-points, spin-polarised): 1.8 min on 16 vCPUs (Intel Xeon)."]}}